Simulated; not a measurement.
{"formula": "LuN", "space_group": "Fm-3m", "property": "the gap and the moments in a hybrid functional", "method": {"name": "a hybrid functional, starting from the crystal as relaxed in r²SCAN", "program": "dft", "settings": {"hybrid": "B3LYP"}, "run_in": "B3LYP", "as_run": ["The DFT code calculated the crystal as relaxed in r²SCAN, with no atom moved, in B3LYP, which has 20% exact exchange at every range, with parameters fitted to molecules."], "in_general": "Bands and any moments are made self-consistent in the hybrid from the ground state's magnetic order, with atoms held and without spin–orbit coupling. The less a crystal screens, the more exact exchange it needs. In our tests against 125 nonmagnetic solids' measured gaps, HSE06 was mostly nearer where PBE0 gave under 5 eV, which averaged 0.5 too wide. PBE0 was nearer above. Beyond 6.5 eV both fell short. The DFT code gives the levels and the moments, and our own scripts find the band edges among them."}, "notes": ["The DFT code calculated the crystal as relaxed in r²SCAN, with no atom moved, in B3LYP, which has 20% exact exchange at every range, with parameters fitted to molecules."], "structure": {"cell": {"a": 4.737}, "sites": [["Lu", "4a", 0, 0, 0], ["N", "4b", 0.5, 0.5, 0.5]], "relaxed_in": "r²SCAN", "starting_structure": "a measured one from the Crystallography Open Database"}, "values": {"band_gap_by_B3LYP_in_eV": 1.31}, "notes_on_the_results": {"notes": ["Band gap (B3LYP): 1.31 eV, indirect, from Γ to X. The least direct gap is 2.01 eV, at X. r²SCAN's own gap is 0.20 eV, and its least direct gap is 0.89 eV."]}, "run_times": {"this_calculation": ["B3LYP single point (2 atoms, 8×8×8 k-mesh): 9 s on 16 vCPUs (Intel Xeon).", "B3LYP single point with band energies (2 atoms, 8×8×8 k-mesh, bands at 3 k-points): 17 s on 16 vCPUs (Intel Xeon).", "Together these used 6.9 vCPU-minutes."]}}